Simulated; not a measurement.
{"formula": "Li4PoO5", "space_group": "P-1", "property": "refractive index and optical absorption", "method": {"name": "r²SCAN by independent particles, moved to HSE06's gap, without excitons, local fields, phonons or spin–orbit coupling", "program": "dft", "known_error": "In our tests on 54 crystals with direct gaps over 1.2 eV, it missed the refractive index measured below the gap by 3% on average, while Abbe numbers were about a quarter too high, and absorption near the edge was often only half the measured."}, "notes": ["If p, d or f levels of Po form a band edge, spin–orbit coupling mixes them, which can brighten a weak or forbidden transition, though not one that parity forbids, and can shrink the spread between polarisations.", "The onsets share the error of HSE06's gap. In our tests on 150 semiconductors to which it gave 1 to 4 eV, HSE06 missed the measured gap by 0.3 eV on average, and was up to about 1 eV too narrow in ionic ones.", "The remaining notes are on the crystal's structure and ground state.", "Nearly all the compounds of Po from which the hull is built are copies of like elements' compounds, so a missing competing phase is likelier than usual."], "caution": "The crystal's structure or ground state is in some doubt; see the notes after the results.", "values": {"refractive_index_at_long_wavelengths": 1.97, "electronic_permittivity": 3.88, "refractive_index_at_589_nm": 2.04, "refractive_index_at_589_nm_by_polarisation": {"at 39° from b": 2.01, "at 50° from c": 2.05, "at 36° from a": 2.07}, "birefringence_at_long_wavelengths": 0.057, "birefringence_at_589_nm": 0.063, "abbe_number": 15, "onset_of_direct_absorption_at_1_per_μm_eV": 3.26, "onset_above_band_gap_eV": 0.26, "onset_of_direct_absorption_at_10_per_μm_eV": 3.54, "direct_absorption_at_589_nm_per_μm": 0, "efficiency_of_an_ideal_solar_cell_0.5_μm_thick_by_direct_absorption_percent": 2.3}, "structure": {"cell": {"a": 5.208, "b": 5.266, "c": 7.96, "alpha": 107.48, "beta": 102.16, "gamma": 101.25}, "sites": [["Li", "1a", 0, 0, 0], ["Li", "1f", 0.5, 0, 0.5], ["Li", "2i", 0.0745, 0.1877, 0.6792], ["Li", "2i", 0.2032, 0.3875, 0.3965], ["Li", "2i", 0.2679, 0.6144, 0.1165], ["Po", "2i", 0.3904, 0.7821, 0.7856], ["O", "2i", 0.0658, 0.6023, 0.8486], ["O", "2i", 0.1545, 0.8113, 0.5624], ["O", "2i", 0.2706, 0.0094, 0.2518], ["O", "2i", 0.359, 0.1746, 0.9523], ["O", "2i", 0.4521, 0.419, 0.6618]], "relaxed_in": "r²SCAN", "starting_structure": "a guess, made by putting other elements into another crystal's structure, with its cell estimated from like compounds, by learned potentials and a fit to DFT's volumes"}, "ground_state": {"method": "r²SCAN", "program": "dft", "energy_above_hull_meV_per_atom": 0, "magnetic_order": "none"}, "notes_on_the_results": {"notes": ["Every transition is moved up by 1.07 eV, which makes the least direct gap 3.18 eV, as in HSE06. The band gap in HSE06 is 3.00 eV, and without phonons nothing is absorbed between the two.", "The transition across r²SCAN's least direct gap, at Γ, is forbidden or nearly so: its Kane energy 2|p|²/m is under 0.01 eV. The first transition at that point whose mean Kane energy is 1 eV or more lies 0.18 eV higher.", "Some polarisation reaches 1 per μm at 3.23 eV, and at 3.35 eV all of them do, a spread of 0.12 eV. The first polarisation lies nearly perpendicular to the ac plane and the last at 11° from a, 88° apart.", "Up to 10 eV, the mean ε₂, smoothed by 0.1 eV, has peaks of 2.5 at 4.3 eV, 1.1 at 7.1 eV and 6.2 at 9.2 eV.", "Sunlight (AM1.5G) offers 1.8 mA/cm² above the band gap of 3.00 eV, of which a film 500 nm thick on a mirror, with no reflection at its front, absorbs 0.9 by direct transitions. With only the radiative loss of a perfect absorber with that gap, a film's efficiency would be 2.3%.", "The remaining notes are on the crystal's structure and ground state.", "Spin–orbit coupling narrows the gap in r²SCAN little, if at all. In our tests on such compounds of Pb, Bi or Po, that gap was typically 20 to 30% narrower than HSE06's, which may itself be too wide."]}, "run_times": {"this_property": ["HSE06 single point with band energies (20 atoms, 60 k-points, bands at 8 k-points): 31 s on 16 vCPUs (AMD EPYC).", "r²SCAN single point with independent-particle optics, 2 runs (20 atoms, 120 k-points): 21 s (1 k-point for the optics, 27 empty bands) and 3.5 min (49 empty bands, k·p interpolation between the k-points) on 16 vCPUs (Intel Xeon).", "Together these used 70 vCPU-minutes."]}}